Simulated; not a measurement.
{"formula": "ZrTiInAl", "space_group": "P4mm", "property": "optical response and colour of a metal", "method": {"name": "r²SCAN", "program": "our DFT code", "known_error": "In our tests on 21 metals, its reflectance near 633 nm missed the measured one by 4 percentage points in the median, but by 19 to 28 in copper, TiN and AuAl₂, and in an earlier test by 38 in VN."}, "notes": ["The spectrum is that of independent particles, without local fields or spin–orbit coupling. The free electrons' damping isn't calculated, but taken as 0.1 eV. The transitions between bands are smeared by 0.1 eV, and their lifetimes, which would smooth peaks and dips, are left out.", "A reflectance is a flat surface's at normal incidence, and the colour is that of its mirror reflection in daylight. They and ε are means over polarisations. The film is free-standing and has that mean ε, and the sunlight is AM1.5G. The sphere is far smaller than the wavelength, and a value for a range is a mean over photon energy.", "These are the figures of the magnetic order that is given, and can change much with that order. The plasma energy and colour can be far off if the moments are false.", "The lowest plasmon is taken as the first energy at which ε₁ rises through zero with an ε₂ under 2, or under 5 if that zero is sharp. The strongest peak of energy loss can lie far higher. Over 8 eV ε₁ often grazes zero, so the plasmon can be many eV wide, and another zero could have counted. Its energy hasn't been tested against measurement."], "caution": "The crystal's structure or ground state is in some doubt; see the notes after the results.", "values": {"unscreened_plasma_energy_of_free_electrons_eV": 3.68, "least_unscreened_plasma_energy_over_polarisations_eV": 2.27, "polarisation_of_plasmon_and_onset": "across c", "lowest_plasmon_eV": 14.9, "interband_onset_eV": null, "reflectance_percent": {"450 nm": 47, "550 nm": 46, "633 nm": 49, "650 nm": 50}, "permittivity_at_633_nm": {"ε1": 1.8, "ε2": 17}, "interband_ε2": {"0.5 eV": 44, "0.75 eV": 38, "1 eV": 32, "1.25 eV": 25, "1.5 eV": 20, "2 eV": 16, "3 eV": 14, "5 eV": 12}, "colour_CIELAB": {"L*": 74, "a*": 1, "b*": 0, "C*": 1}, "sunlight_absorbed_by_an_opaque_piece_percent": 45, "daylight_through_a_10_nm_film_percent": 28, "width_of_hyperbolic_range_eV": 0.01, "absorption_of_a_small_sphere_in_water_um2_per_um3": {"400 to 700 nm": 15, "700 to 1350 nm": 6.3}, "mean_interband_ε2_from_800_to_2500_nm": 31}, "structure": {"cell": {"a": 2.99, "c": 8.518}, "sites": [["Zr", "1a", 0, 0, 0], ["Ti", "1a", 0, 0, 0.4616], ["In", "1b", 0.5, 0.5, 0.7184], ["Al", "1b", 0.5, 0.5, 0.2439]], "relaxed_in": "r²SCAN", "starting_structure": "a calculated one from the Alexandria database"}, "ground_state": {"method": "r²SCAN", "program": "our DFT code", "energy_above_hull_meV_per_atom": 46, "magnetic_order": "antiferromagnetic", "kind_of_order_is_decided_in_this_method": false}, "repeats": [{"of": "a metal's optical spectrum", "report": ["Where the record gives no value, any figure that this repeat has for it isn't a value either.", "Optical spectrum by independent particles, in VASP with r²SCAN, on the structure that r²SCAN relaxed in our DFT code, without local fields or spin–orbit coupling. It takes from our DFT code what the highest bands add to ε₁. The free electrons' damping isn't calculated, but taken as 0.1 eV. VASP smears the transitions by 0.25 eV, against 0.1 in our DFT code, so more of the lowest ones' absorption can show at 0.5 eV.", "The free electrons' plasma energy is 3.63 eV (4.2 across c and 2.2 along c). The plasmon is given for light polarised across c, where the crystal conducts best. That polarisation's ε₁ first rises through zero at 1.62 eV, but with an ε₂ of 18 that is too damped to count as a plasmon. The lowest zero that is sharp, or has little loss, is the plasmon at 14.99 eV.", "The transitions between bands give a mean ε₂ of 66 at 0.5 eV, 34 at 1 eV, 16 at 2 eV, 14 at 3 eV and 12 at 5 eV. For light polarised across c, their ε₂ is already over 1 at 0.3 eV, the lowest energy that is looked at, so no onset is given. A clear window, in which it stays under 1 just above the plasmon, is looked for only where the plasmon lies under 5 eV.", "At 633 nm (1.96 eV) the mean ε is 1.5 + 17i, which carries no surface plasmon at this wavelength, so that the quality −ε₁/ε₂ counts as 0, and a flat surface reflects 50%, as a mean over polarisations. By axis, ε is 2.5 + 17i across c and −0.50 + 16i along c.", "It reflects 47% at 450 nm, 47% at 550 nm and 50% at 650 nm. In daylight that is a lightness L* of 75, with a* = 1 (red is positive and green negative) and b* = 1 (yellow is positive and blue negative), for a chroma of 2.", "An opaque piece absorbs 44% of sunlight (AM1.5G), and a free film 10 nm thick, with its ε averaged over directions, would pass 28% of daylight.", "A sphere of it in water, far smaller than the wavelength, has a cross-section for absorption, in μm² for each μm³, of 15 from 400 to 700 nm and 6.2 from 700 to 1350 nm, as means over photon energy. It has no strong, clear peak between 0.5 and 5 eV, but rises to 42 by 5 eV. The sphere's plasmon needs ε₁ near −3.5 and a small ε₂.", "From 800 to 2500 nm the transitions between bands give a mean ε₂ of 35. Within that range their ε₂ is 66 at 0.5 eV, 41 at 0.75 eV, 34 at 1 eV, 26 at 1.25 eV and 21 at 1.5 eV.", "From 3.82 eV to 5.68 eV, ε₁ is negative for one polarisation and positive for another, and that is the widest of several such stretches. But to count as hyperbolic it has to be larger in size than ε₂ in both, and no such range is 0.05 eV wide. Within that stretch it comes nearest at 4.81 eV, where ε is −2.0 + 14i across c and 1.4 + 9.4i along c.", "These values are from the mean of the spectra on several k-meshes, whose plasma energies are 3.6, 3.7 and 3.7 eV."]}], "notes_on_the_results": {"notes": ["The free electrons' plasma energy is 3.68 eV (4.2 across c and 2.3 along c). The plasmon is given for light polarised across c, where the crystal conducts best. That polarisation's ε₁ first rises through zero at 1.56 eV, but with an ε₂ of 19 that is too damped to count as a plasmon. The lowest zero that is sharp, or has little loss, is the plasmon at 14.90 eV.", "For light polarised across c, the ε₂ of the transitions between bands is already over 1 at 0.3 eV, the lowest energy that is looked at, so no onset is given. A clear window, in which it stays under 1 just above the plasmon, is looked for only where the plasmon lies under 5 eV.", "At 633 nm, by axis, ε is 3.1 + 17i across c and −0.60 + 16i along c. Depending on the polarisation, it reflects 48% across c and 51% along c, a contrast of 3 points.", "The absorption of a small sphere of it in water has no strong, clear peak between 0.5 and 5 eV, but rises to 43 μm² per μm³ by 5 eV. The sphere's plasmon needs ε₁ near −3.5 and a small ε₂.", "From 4.68 eV to 5.31 eV, ε₁ is negative for one polarisation and positive for another, and that is the widest of several such stretches. But to count as hyperbolic it has to be larger in size than ε₂ in both, and no such range is 0.05 eV wide. Within that stretch it comes nearest at 4.84 eV, where ε is −2.6 + 15i across c and 1.7 + 9.8i along c.", "The remaining notes are on the crystal's structure and ground state.", "The magnetic order is undecided, since the lowest states are too close to rank with confidence. Only some starts reach its moments, and DFT often gives such a metal moments that the real one lacks, so this one's may not be real."]}, "run_times": {"this_property": ["Our DFT code, r²SCAN single point with independent-particle optics (8 atoms, 1,600 k-points, 107 bands, k·p interpolation between the k-points, spin-polarised): 1.7 min on 16 vCPUs (AMD EPYC)."]}}